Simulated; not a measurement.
{"formula": "V6RhGe", "space_group": "Pm-3", "property": "electric field gradients and quadrupole couplings", "method": {"name": "r²SCAN", "program": "dft", "known_error": "In our tests on 74 crystals, 83 quadrupole couplings of various elements lay typically 10% from the measured ones, and within 25% four times in five, though small ones can be far off."}, "notes": ["The gradients are for atoms at rest. Vzz is the tensor's principal value of largest size. A coupling is the size of eQVzz/h, for the isotope's tabulated quadrupole moment Q (Stone, IAEA, INDC(NDS)-0833, 2021)."], "values": {"sites": {"V": {"Vzz_1e21_V_per_m2": -2.58, "asymmetry": 0.64, "Vzz_axis": "along ⟨100⟩", "isotope": "51V", "quadrupole_coupling_size_MHz": 3.25, "highest_NQR_line_MHz": 0.666}, "Rh": {"Vzz_1e21_V_per_m2": 0.0}, "Ge": {"Vzz_1e21_V_per_m2": 0.0}}}, "structure": {"cell": {"a": 4.742}, "sites": [["V", "6f", 0.248, 0, 0.5], ["Rh", "1a", 0, 0, 0], ["Ge", "1b", 0.5, 0.5, 0.5]], "relaxed_in": "r²SCAN", "starting_structure": "a calculated one, made by putting other elements into a structure from the Materials Project or the Crystallography Open Database and relaxing it with the learned potential PET-OMat"}, "ground_state": {"method": "r²SCAN", "program": "dft", "energy_above_hull_meV_per_atom": 27, "magnetic_order": "none"}, "notes_on_the_results": {"notes": ["By Löwdin's projections, V's d orbitals hold 4.01 electrons, and dxy + dx²−y² − (dxz + dyz)/2 − dz² is +0.15, with z along the axis of Vzz. These counts move charge from anions to cations, so they compare only between sites with like neighbours, and to about 0.03 electron. A positive imbalance makes Vzz more positive, but uneven p orbitals, which aren't counted, often outweigh it."]}, "run_times": {"this_property": ["r²SCAN single point with electric field gradients (8 atoms, 3,456 k-points): 10 s on 16 vCPUs (AMD EPYC).", "r²SCAN single point with electric field gradients (8 atoms, 2,000 k-points): 24 s on 4 vCPUs (AMD EPYC).", "r²SCAN single point (8 atoms, 864 k-points): 14 s on 4 vCPUs (AMD EPYC).", "Together these used 5.2 vCPU-minutes."]}}